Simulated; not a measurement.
{"formula": "VFe4Pt5", "space_group": "P4/mmm", "property": "Bader charges", "method": {"name": "r²SCAN, with Bader's analysis of the density", "program": "our DFT code", "known_error": "In our tests on over 100 crystals, our DFT code's and VASP's mean charges of an element differed by 0.01 e in the median, and by about 0.3 e at most, in perchlorates, where our DFT code's match a calculation with all the electrons."}, "notes": ["Sites are numbered by element in the order of the structure's list, and are given only where an element's atoms differ by 0.05 e or more.", "A Bader charge is not an oxidation state: in a salt it's usually smaller, and in an alloy it also counts how the atoms share the space.", "Our own script averages the atoms' charges, and gives any maximum of the density on a bond between two like atoms of a non-metal or metalloid to those atoms.", "Electrons between the atoms, as in an electride, count as an atom's unless the density has a maximum there.", "The values leave out spin–orbit coupling.", "The remaining notes are on the crystal's structure and ground state.", "r²SCAN puts the magnetic metals Cr, Fe and Co too low in energy beside many of their compounds, so one that has been made can seem unstable, most of all where that element is among its competing phases.", "r²SCAN can give a metal moments that are too large, or that the real one lacks, and can choose the wrong order."], "structure": {"cell": {"a": 2.722, "c": 18.79}, "sites": [["V", "1a", 0, 0, 0], ["Fe", "2g", 0, 0, 0.2017], ["Fe", "2g", 0, 0, 0.4005], ["Pt", "1d", 0.5, 0.5, 0.5], ["Pt", "2h", 0.5, 0.5, 0.0992], ["Pt", "2h", 0.5, 0.5, 0.3009]], "relaxed_in": "r²SCAN", "starting_structure": "a calculated one from the Alexandria database"}, "values": {"mean_charges_e": {"V": 1.17, "Fe": 0.75, "Pt": -0.84}, "charges_of_unlike_sites_e": {"Pt1": -0.77, "Pt2": -0.94, "Pt3": -0.77}, "mean_basin_volumes_Å3": {"V": 9.4, "Fe": 10.2, "Pt": 17.8}}, "ground_state": {"method": "r²SCAN", "program": "our DFT code", "energy_above_hull_meV_per_atom": 33, "magnetic_order": "antiferromagnetic"}, "run_times": {"this_property": ["Our DFT code, r²SCAN single point with Bader charges (20 atoms, 338 k-points, spin-polarised): 51 s on 16 vCPUs (AMD EPYC)."]}}